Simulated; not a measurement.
{"formula": "Sc4Bi3", "space_group": "I-43d", "property": "a calculation that gave no result", "of": {"calculation": "magnetocrystalline anisotropy", "settings": {"functional": "r2SCAN", "self-consistent": false}}, "method": {"name": "magnetocrystalline anisotropy, for the crystal as relaxed in r²SCAN+rVV10", "program": "dft"}, "notes": ["The remaining notes are on the crystal's structure and ground state.", "r²SCAN+rVV10 can give a metal moments that are too large, or that the real one lacks, and can choose the wrong order."], "structure": {"cell": {"a": 8.872}, "sites": [["Sc", "16c", 0.0793, 0.0793, 0.0793], ["Bi", "12a", 0.375, 0, 0.25]], "relaxed_in": "r²SCAN+rVV10", "starting_structure": "a calculated one, made by putting other elements into a structure from the Materials Project or the Crystallography Open Database and relaxing it with the learned potential PET-OMat"}, "ground_state": {"method": "r²SCAN+rVV10", "program": "dft", "energy_above_hull_meV_per_atom": 14, "magnetic_order": "ferromagnetic"}, "notes_on_the_results": {"notes": ["No orbital moments are given, since the spins' response to spin–orbit coupling could not be solved. By its cubic symmetry the crystal has no anisotropy of second order."]}, "run_times": {"this_calculation": ["r²SCAN single point with force-theorem magnetic anisotropy, stopped by an error (14 atoms, 5×5×5 k-mesh, spin-polarised): 75 s on 16 vCPUs (AMD EPYC)."]}}